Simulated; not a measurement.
{"formula": "RbPb2Ta3O10", "space_group": "P4/mmm", "property": "spin–orbit splittings at the band edges", "method": {"name": "r²SCAN with spin–orbit coupling", "program": "dft", "known_error": "In our tests on 11 semiconductors with no atom heavier than tellurium, r²SCAN's split-off energies were typically 5% under the measured ones (in Carrier and Wei, arXiv:cond-mat/0403409), while its gaps are usually too narrow, and its spin splittings have had only one test against measurement (Sakano et al., arXiv:1205.3005)."}, "notes": ["The bands, and so the gap, were made self-consistent with spin–orbit coupling, with no atom moved.", "The crystal has an inversion, which with time reversal keeps every level twofold, so no band's spins are split.", "The remaining notes are on the crystal's structure and ground state.", "The gap in r²SCAN is typically 20 to 30% too narrow, by our tests."], "structure": {"cell": {"a": 3.941, "c": 15.345}, "sites": [["Rb", "1a", 0, 0, 0], ["Pb", "2g", 0, 0, 0.3529], ["Ta", "1d", 0.5, 0.5, 0.5], ["Ta", "2h", 0.5, 0.5, 0.2137], ["O", "2e", 0, 0.5, 0.5], ["O", "2h", 0.5, 0.5, 0.0984], ["O", "2h", 0.5, 0.5, 0.3708], ["O", "4i", 0, 0.5, 0.2384]], "relaxed_in": "r²SCAN", "starting_structure": "a calculated one, made by putting other elements into a structure from the Materials Project or the Crystallography Open Database and relaxing it with the learned potential PET-OMat"}, "values": {"r²SCAN_gap_without_the_coupling_eV": 2.44, "r²SCAN_gap_with_the_coupling_eV": 2.42, "valence_top_at": "R", "conduction_bottom_at": "Z", "valence_spin_splitting_meV": 0, "valence_spin_splitting_coefficient_α_eV_Å": 0, "conduction_spin_splitting_meV": 0, "conduction_spin_splitting_coefficient_α_eV_Å": 0}, "ground_state": {"method": "r²SCAN", "program": "dft", "energy_above_hull_meV_per_atom": 26, "magnetic_order": "none"}, "notes_on_the_results": {"notes": ["Without the coupling, the conduction edge at Z has three levels within 229 meV. With it, the second pair of levels there lies 203 meV higher than the first, and the third 203 meV higher. The closest fit to one threefold level has a split-off energy of under 1 meV. That doesn't count as a value, since the fit misses one of the levels by 18 meV.", "Without the coupling, the valence edge isn't a threefold level that lies clear of the other bands, so it gets no split-off energy."]}, "run_times": {"this_property": ["r²SCAN+SOC single point with band energies (16 atoms, 36 k-points, with a search for the band edges over many further k-points): 24 s on 16 vCPUs (Intel Xeon)."]}}